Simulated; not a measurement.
{"material": "amorphous Zr₆₆Ni₃₄", "nominal_atomic_percent": {"Ni": 34.0, "Zr": 66.0}, "how_its_cells_were_made": "The learned potential PET-MAD-S 1.6 cooled 6 melts of about 100 atoms (starting temperature 1800 to 2000 K) at 14 to 16 K/ps, with its pressure corrected to DFT's, to 45% of their starting temperature, and then to 300 K in a few ps. VASP, in r²SCAN at one k-point, without spin, then relaxed each glass's atoms and volume at 0 K. So fast a quench leaves more disorder than a real glass has, and the composition may really crystallise or unmix.", "cell": "Number 1 of 6. One cell's values scatter about the glass's.", "atoms_in_the_cell": {"Ni": 34, "Zr": 66}, "structure": {"method": "A learned potential's quench, relaxed in r²SCAN by VASP.", "cubic_cell_side_angstrom": 12.324, "positions_angstrom": {"Ni": [[9.02, 4.1, 1.62], [8.67, 7.09, 10.95], [1.19, 2.32, 2.45], [10.42, 2.66, 12.28], [3.7, 11.33, 6.04], [11.36, 7.8, 10.45], [6.74, 9.65, 9.62], [10.1, 5.42, 5.44], [6.05, 7.77, 3.28], [4.88, 1.28, 2.85], [2.79, 6.07, 1.1], [8.39, 1.09, 9.23], [1.1, 5.96, 2.86], [1.62, 9.26, 10.52], [4.56, 11.15, 0.55], [10.55, 8.82, 7.78], [0.7, 2.13, 6.13], [5.18, 5.4, 2.61], [7.58, 10.39, 5.9], [0.34, 2.15, 8.67], [4.08, 0.12, 9.67], [2.23, 2.24, 0.1], [8.37, 7.54, 2.66], [0.15, 2.69, 10.96], [2.67, 10.49, 8.52], [7.41, 1.79, 3.8], [11.26, 3.31, 2.37], [4.73, 1.36, 6.76], [3.39, 4.72, 4.49], [5.81, 3.61, 7.27], [2.23, 5.49, 8.68], [1.43, 10.93, 3.66], [0.94, 11.81, 5.99], [10.33, 8.59, 3.56]], "Zr": [[7.42, 6.07, 0.78], [3.0, 3.5, 6.82], [0.33, 7.19, 0.33], [10.92, 0.62, 10.17], [12.09, 0.84, 4.06], [0.15, 5.13, 10.01], [0.75, 4.01, 4.36], [9.94, 8.38, 0.81], [4.0, 8.31, 8.12], [9.31, 9.39, 10.16], [10.68, 5.92, 2.85], [12.0, 4.31, 7.15], [9.84, 3.05, 4.77], [7.43, 4.65, 10.01], [6.7, 0.03, 1.64], [5.37, 6.13, 5.77], [10.21, 5.23, 11.89], [2.56, 2.97, 9.97], [4.24, 10.31, 3.04], [9.92, 3.27, 9.19], [0.81, 7.85, 8.48], [11.24, 10.85, 2.45], [5.53, 11.24, 7.84], [0.54, 8.42, 3.21], [2.81, 6.91, 10.89], [9.09, 12.24, 4.74], [5.88, 12.21, 4.84], [4.71, 7.82, 0.96], [4.75, 5.38, 8.72], [2.87, 1.19, 4.68], [12.23, 10.73, 8.49], [5.4, 9.06, 5.39], [0.76, 4.25, 0.68], [7.67, 1.66, 6.87], [7.09, 9.4, 0.23], [2.63, 0.26, 1.8], [7.79, 9.9, 3.21], [8.05, 4.88, 6.85], [7.09, 7.94, 7.9], [6.8, 11.85, 10.61], [11.18, 10.15, 5.57], [3.41, 3.51, 2.22], [7.56, 5.37, 3.76], [6.48, 3.23, 1.73], [7.99, 2.12, 11.68], [8.92, 11.2, 7.87], [9.32, 11.58, 0.2], [5.61, 2.09, 9.22], [4.21, 9.91, 10.78], [4.68, 1.43, 12.03], [1.83, 12.24, 10.8], [10.9, 0.98, 7.02], [11.88, 7.11, 5.7], [9.44, 1.55, 2.12], [5.51, 3.18, 4.75], [2.31, 6.35, 6.3], [2.02, 9.45, 5.82], [9.97, 6.47, 8.6], [8.71, 7.9, 5.52], [3.39, 7.19, 3.5], [12.16, 0.99, 0.68], [2.16, 9.66, 0.87], [11.94, 10.38, 11.7], [4.7, 4.61, 11.86], [6.04, 7.26, 10.68], [2.29, 0.6, 7.76]]}}, "density": {"method": "The volume that VASP's r²SCAN gave after the learned potential's quench.", "known_error": "Against 31 measured amorphous metals it was 3% high on average, and its root-mean-square error in a change was 9%.", "g_per_cm3": 7.11}, "resistivity": {"method": "Calculated by the Kubo–Greenwood formula, in r²SCAN without spin, by our plane-wave PAW DFT code, at 500 eV on a shifted 3×3×3 mesh. The formula's delta function is broadened to a half-width of 0.1 eV at 1/e of its height. The conductivity is averaged over the axes. The structure is VASP's relaxed one, with no thermal motion, so the temperature enters only by the Fermi function. Spin–orbit coupling, localisation beyond the cell, and a real sample's impurities, voids and surfaces are left out.", "known_error": "It narrowly missed our bar on 93 measured amorphous metals with under 40% of Mn, Fe and Co. It was about 10% low on average, and the root-mean-square error of the logarithm was 26% (32% among films), against 53% for one constant. By a split made afterwards, the 71 that are based on transition metals give 21% against 28%, with 83% of clearly different pairs in the right order, where our bar is 85%. All ten that measure over 300 µΩ cm came out at 0.4 to 0.7 of that. Only one of the 93 held nitrogen, and none was a boride or phosphide of an early transition metal.", "at_300_k_microohm_cm": 162.0, "at_other_broadenings_microohm_cm": {"0.05 eV": 172.0, "0.2 eV": 159.0, "0.4 eV": 155.0}, "notes_on_the_results": {"cautions": ["Among the checked alloys that were calculated at 100 to 200 µΩ cm, one constant did as well as this method (22%), so a small difference from another such alloy may not be real."]}}, "density_of_states": {"method": "Our sums over the same levels, in r²SCAN without spin, by our plane-wave PAW DFT code, each broadened by exp(−x²/s²) with s = 0.15 eV, and counting both spins.", "known_error": "It wasn't checked against measurements. A measured Sommerfeld coefficient is larger than the bare one, by the electrons' coupling to vibrations and spins.", "at_the_fermi_level_per_ev_and_atom": 0.99}, "run_times": ["r²SCAN ground state and Kubo–Greenwood sums in our DFT code (100 atoms): 343 s on 16 vCPUs (AMD EPYC)."]}